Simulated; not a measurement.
{"formula": "Li2PaF6", "space_group": "P-31m", "property": "magnetic ground state among collinear orders", "method": {"name": "r²SCAN", "program": "dft", "known_error": "On compounds of Ce, Yb and the actinides in our tests, it told rightly whether a magnet has a net moment or is an antiferromagnet in 29 of 41, and gave moments to 30 of 43 that have no magnetic order. Its competing phases and elements may have used any of our builds. Put on one zero, their energies agreed within 0.13 meV per atom in nine of ten, but about one magnetic run in fifty ended in another state."}, "notes": ["The moments are spins alone, and a site's is that within a sphere whose radius is about 0.4 of its atom's shortest bond.", "The values with spin–orbit coupling rest on a further run, with no atom moved and the spins started along c. All the others leave it out.", "Few compounds of Pa have been made, so a missing competing phase is likelier than usual.", "A partly filled 5f shell has several states in r²SCAN, and a calculation can end in one that is up to 0.1 eV per atom above the lowest, with another gap and another ranking of the magnetic orders.", "The moments on protactinium are the spins alone, without the orbital moment, which opposes the spin and is usually as large or larger. The real moments on protactinium, and their order, may be quite different, or they may vanish.", "r²SCAN puts the filled 5f levels of protactinium too high and the empty ones too low, so the real gap may be much wider than r²SCAN's, as it was by 1.5 to 2 eV in our tests of three dioxides.", "With spin–orbit coupling a gap in r²SCAN is usually too narrow, so it needn't be nearer the real one than the gap without."], "caution": "Some of these results are doubtful; see the notes after them.", "values": {"magnetic_order": "ferromagnetic", "kind_of_order_is_decided_in_this_method": false, "net_moment_μB_per_formula_unit": 1.0, "magnetisation_T": 0.11, "site_moments_μB": {"Pa": 0.8}, "with_spin_orbit": {"sizes_of_spin_moments_μB": {"Pa": 0.75}, "net_spin_moment_μB_per_formula_unit": 0.95}, "without_it_on_the_same_k_points": {"sizes_of_spin_moments_μB": {"Pa": 0.8}, "net_spin_moment_μB_per_formula_unit": 1.0}, "list_of_orders": [{"order": "spins opposed in all of the Pa–Pa pairs at 4.92 Å and none at 5.07 Å", "energy_meV_per_magnetic_atom": -0.1}, {"order": "spins opposed in all of the Pa–Pa pairs at 4.92 Å and 2/3 at 5.07 Å", "energy_meV_per_magnetic_atom": 0.0}, {"order": "spins opposed in half of the Pa–Pa pairs at 4.92 Å and 2/3 at 5.07 Å", "energy_meV_per_magnetic_atom": 0.0}, {"order": "parallel spins", "energy_meV_per_magnetic_atom": 0}]}, "structure": {"cell": {"a": 5.066, "c": 4.92}, "sites": [["Li", "2c", "1/3", "2/3", 0], ["Pa", "1b", 0, 0, 0.5], ["F", "6k", 0.3503, 0, 0.2311]], "relaxed_in": "r²SCAN", "starting_structure": "a calculated one from the Open Quantum Materials Database"}, "ground_state": {"method": "r²SCAN", "program": "dft", "energy_above_hull_meV_per_atom": 0}, "notes_on_the_results": {"notes": ["By their coarse meshes of k-points, the list's energies can be several meV off.", "The lowest orders that were compared lie within 1 meV per magnetic atom of each other, so in this method the crystal would order only below about 10 K, if at all, unless other pairs of spins couple more strongly.", "The magnetic order is undecided, since the lowest states are too close to rank with confidence. One of them has opposed spins and no net moment, and the values are for another.", "No state is clearly lower than this one, of those found from seven collinear starts. The list's distances and energies, per Pa, are from rougher runs with fewer k-points, on the structure relaxed from parallel spins. With the full k-points, and relaxed only where that promised a gain, the best other state lies 0.1 meV per Pa lower. That is so slight that parallel spins are shown by convention. The gap depends on the order: in r²SCAN and on the same k-points, another state, with opposed spins and no net moment, has a gap that is 0.06 eV wider. The list leaves out further states, from 0.0 up."]}}